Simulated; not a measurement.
{"material": "amorphous Si₆₉Al₂₀Zr₁₁ oxide", "nominal_atomic_percent": {"Al": 6.9, "O": 65.52, "Si": 23.79, "Zr": 3.79}, "how_its_cells_were_made": "The learned potential PET-MAD-S 1.6 cooled 6 melts of about 100 atoms (starting temperature 4100 to 4500 K) at 89 to 99 K/ps, with its pressure corrected to DFT's, to 45% of their starting temperature, and then to 300 K in a few ps. VASP, in r²SCAN+rVV10 without spin, then relaxed each glass's atoms and volume at 0 K. Springs kept the hot anions from pairing. So fast a quench leaves more disorder than a real glass has, and the composition may really crystallise or unmix.", "cell": "Number 6 of 6. One cell's values scatter about the glass's.", "atoms_in_the_cell": {"Al": 8, "O": 68, "Si": 24, "Zr": 4}, "structure": {"method": "A learned potential's quench, last relaxed in r²SCAN+rVV10 by our DFT code.", "cubic_cell_side_angstrom": 11.362, "positions_angstrom": {"Al": [[4.26, 9.22, 1.33], [9.79, 8.0, 0.07], [8.03, 9.49, 8.67], [8.63, 5.17, 0.65], [11.11, 9.16, 2.12], [9.7, 10.46, 10.47], [6.21, 9.75, 5.31], [0.95, 1.02, 6.32]], "O": [[9.09, 3.78, 6.89], [3.49, 1.12, 4.05], [5.49, 1.18, 2.39], [1.2, 0.98, 8.08], [9.58, 8.99, 2.87], [10.14, 4.74, 11.15], [9.39, 0.12, 6.32], [5.4, 3.52, 1.11], [8.78, 11.11, 9.03], [4.0, 7.82, 2.24], [0.26, 4.79, 6.34], [1.15, 10.88, 5.59], [7.03, 4.83, 8.3], [6.28, 6.45, 1.88], [8.67, 6.99, 1.09], [8.99, 8.85, 10.07], [7.41, 5.07, 10.85], [7.35, 1.87, 0.76], [7.03, 1.66, 7.67], [0.12, 3.89, 2.27], [6.22, 10.73, 6.72], [4.87, 1.35, 11.13], [6.28, 8.03, 5.48], [1.63, 5.82, 0.28], [10.97, 6.96, 10.31], [4.22, 5.31, 3.04], [9.53, 0.75, 0.09], [8.14, 6.19, 6.34], [8.83, 4.48, 2.2], [2.24, 2.24, 6.09], [0.58, 4.46, 9.41], [5.97, 5.47, 5.03], [2.68, 0.16, 10.17], [10.39, 9.67, 0.53], [1.37, 8.12, 5.53], [11.3, 11.32, 9.99], [9.98, 2.24, 9.27], [1.91, 8.29, 10.68], [5.3, 10.5, 4.07], [7.99, 10.01, 4.66], [3.37, 6.14, 5.32], [3.88, 8.49, 8.91], [5.04, 4.31, 9.99], [8.22, 11.22, 2.24], [2.77, 4.83, 7.5], [9.55, 5.66, 8.59], [0.06, 7.64, 1.26], [2.94, 3.51, 0.31], [10.02, 3.69, 4.43], [6.41, 9.27, 9.06], [4.86, 0.48, 8.7], [1.53, 9.75, 8.59], [5.82, 6.82, 9.63], [0.48, 2.16, 11.23], [1.67, 7.18, 8.24], [0.87, 9.59, 3.32], [4.13, 3.59, 4.9], [3.73, 10.69, 1.98], [10.48, 9.29, 5.3], [10.97, 2.21, 6.45], [7.11, 8.87, 2.36], [4.23, 5.82, 0.51], [9.6, 2.04, 2.38], [7.97, 6.83, 3.83], [3.23, 2.48, 9.17], [8.58, 9.06, 7.09], [4.78, 1.54, 6.31], [5.01, 8.89, 11.23]], "Si": [[8.4, 5.15, 7.53], [9.18, 9.93, 5.91], [8.25, 9.83, 3.02], [10.68, 1.47, 10.46], [10.65, 5.37, 9.73], [6.31, 5.29, 9.71], [3.94, 1.18, 9.81], [8.63, 1.18, 1.44], [7.05, 6.67, 5.2], [10.5, 3.7, 5.96], [4.35, 4.27, 0.11], [5.72, 0.74, 7.35], [1.43, 11.22, 9.2], [9.99, 3.58, 2.82], [0.71, 9.47, 4.93], [5.73, 1.96, 1.01], [4.43, 5.15, 4.63], [4.48, 0.16, 3.16], [2.3, 8.39, 9.06], [3.68, 2.12, 5.31], [4.65, 6.4, 1.95], [5.3, 8.36, 9.73], [7.56, 7.29, 2.34], [0.96, 7.19, 11.36]], "Zr": [[1.86, 3.36, 8.08], [1.04, 3.95, 0.52], [8.95, 1.42, 7.72], [1.77, 6.34, 6.42]]}}, "density": {"method": "The volume that VASP's r²SCAN+rVV10 gave after the learned potential's quench.", "known_error": "It was 4% from the measured density (root mean square) in 45 oxide glasses and dense films.", "g_per_cm3": 2.65}, "thermal_conductivity": {"method": "Calculated by the harmonic theory of Allen and Feldman, in r²SCAN+rVV10 without spin, by our plane-wave PAW DFT code. That relaxed the cell's atoms again at its volume, to 0.003 eV/Å, and found its force constants by perturbation theory, at 500 eV and Γ. They were interpolated to 4×4×4 wavevectors, with the long-ranged forces of the Born charges. A mode's diffusivity sums its couplings to the others by the heat flux, and we gave that sum's delta function a Gaussian's standard deviation of 1.4 meV, which is four spacings of the lower half of the modes. The modes have Bose–Einstein statistics, and the structure is frozen at every temperature. Anharmonicity, the long free paths of sound waves, any electrons' heat and a film's interfaces are left out.", "known_error": "It usually reads low, and it failed its check on films. For about 55 bulk oxide glasses at room temperature, it gave a median 0.8 of the measured value, and 0.65 to 1.1 for eight in ten. About a quarter of those were measured as diffusivities, which we multiplied by our own heat capacities. For 19 oxide and nitride films the median was 0.8 too, but that range was 0.5 to 1.6, and it predicted the changes between one laboratory's films no better than assuming none. In–Zn and In–Ga–Zn oxides read 0.45 to 0.75, and no oxide of Hf or Zr could be checked. Other temperatures are nearly unchecked, and the cold values can be much lower still, as Si₃N₄'s was at 100 K.", "at_300_k_w_per_m_k": 0.891, "along_x_y_and_z_at_300_k_w_per_m_k": [0.798, 0.92, 0.955], "by_temperature_w_per_m_k": {"100 K": 0.45, "150 K": 0.623, "200 K": 0.742, "250 K": 0.827, "300 K": 0.891, "400 K": 0.979, "500 K": 1.03, "600 K": 1.07}}, "dielectric_response": {"method": "Perturbation theory in r²SCAN+rVV10 by our DFT code, on a shifted 2×2×2 mesh, with the ions' part from the harmonic modes at Γ. One soft mode can dominate that part in a cell.", "known_error": "These weren't themselves checked against measurements. In 356 oxide cells both constants were a median 2% above those of a method in VASP, whose static constant erred by about 25% against measured oxides. That one was 1.6 to 1.8 times too high for five of nine films with much La or Zr, and only 0.4 to 0.6 of the four highest measured constants, those of Nb₂O₅, SrTa₂O₆, LaLuO₃ and a bismuth borate.", "electronic_dielectric_constant": 2.46, "static_dielectric_constant": 5.62, "mean_born_charges_e": {"Al": 2.68, "O": -1.75, "Si": 3.34, "Zr": 4.31}}, "run_times": ["r²SCAN+rVV10 relaxation, perturbation theory with a field and Allen–Feldman sums in our DFT code (104 atoms): 509 s on 16 vCPUs (AMD EPYC)."]}